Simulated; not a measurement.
{"formula": "Au6InSb", "space_group": "P4/mmm", "property": "Mössbauer parameters", "of": {"nucleus": "197Au"}, "method": {"name": "r²SCAN", "program": "dft", "known_error": "Those of linear gold(I) were 11 to 38% too small, and those of square-planar gold(III) up to 1.9 mm/s off, most of all where the measured one is near zero."}, "notes": ["Spin–orbit coupling is left out, which can move the gradients at and beside Au, In and Sb. In our tests it moved some heavy elements' by next to nothing, and Bi's in Bi₂Se₃ by over half."], "caution": "The crystal's structure or ground state is in some doubt; see the notes after the results.", "values": {"sites": {"Au1": {"isomer_shift_mm_per_s": null, "quadrupole_splitting_mm_per_s": -1.19, "Vzz_1e21_V_per_m2": -11.2, "asymmetry": 0, "Vzz_axis": "along c"}, "Au2": {"isomer_shift_mm_per_s": null, "quadrupole_splitting_mm_per_s": -0.23, "Vzz_1e21_V_per_m2": -2.19, "asymmetry": 0, "Vzz_axis": "along c"}, "Au3": {"isomer_shift_mm_per_s": null, "quadrupole_splitting_mm_per_s": -0.73, "Vzz_1e21_V_per_m2": -6.88, "asymmetry": 0.2, "Vzz_axis": "at right angles to c"}}}, "structure": {"cell": {"a": 4.175, "c": 8.712}, "sites": [["Au", "1a", 0, 0, 0], ["Au", "1b", 0, 0, 0.5], ["Au", "4i", 0, 0.5, 0.24], ["In", "1c", 0.5, 0.5, 0], ["Sb", "1d", 0.5, 0.5, 0.5]], "relaxed_in": "r²SCAN", "starting_structure": "a calculated one from the Alexandria database"}, "ground_state": {"method": "r²SCAN", "program": "dft", "energy_above_hull_meV_per_atom": 86, "magnetic_order": "none"}, "notes_on_the_results": {"notes": ["The parameters are for atoms at rest. Velocities are for the γ ray of 77.3 keV. The splitting has the sign of eQVzz, for the ground level's tabulated quadrupole moment Q of +547 mb (Stone, IAEA, INDC(NDS)-0833, 2021). A site's number counts its element's sites in the structure's order.", "At Au1 the isomer shift comes out as +0.07 mm/s.", "At Au2 the isomer shift comes out as −0.08 mm/s.", "At Au3 the isomer shift comes out as −0.16 mm/s.", "By Löwdin's projections in the DFT code, Au1's d orbitals hold 9.73 electrons, and dxy + dx²−y² − (dxz + dyz)/2 − dz² is −0.04, with z along the axis of Vzz; Au2's d orbitals hold 9.74 electrons, and dxy + dx²−y² − (dxz + dyz)/2 − dz² is −0.05, with z along the axis of Vzz; Au3's d orbitals hold 9.74 electrons, and dxy + dx²−y² − (dxz + dyz)/2 − dz² is −0.03, with z along the axis of Vzz. These counts move charge from anions to cations, so they compare only between sites with like neighbours, and to about 0.03 electron. A positive imbalance makes Vzz more positive, but uneven p orbitals, which aren't counted, often outweigh it.", "The isomer shift is against a source in Pt, from the density at the nucleus by a straight line that is fitted to the measured shifts of 12 sites. It misses those by nearly a fifth of their range, so the shift isn't given as a value.", "The remaining notes are on the crystal's structure and ground state.", "Another structure of this formula, one from Alexandria in space group I4/mmm, lies 27 meV per atom below the crystal."]}, "run_times": {"this_property": ["r²SCAN single point with electric field gradients (8 atoms, 2,700 k-points): 2.0 min on 4 vCPUs (Intel Xeon).", "r²SCAN single point with electric field gradients on a coarser k-mesh as a check (8 atoms, 1,210 k-points): 29 s on 4 vCPUs (Intel Xeon).", "r²SCAN single point (8 atoms, 576 k-points): 25 s on 4 vCPUs (Intel Xeon).", "Together these used 12 vCPU-minutes."]}}